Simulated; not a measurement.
{"formula": "HfTi3N4", "space_group": "Cmmm", "property": "electron–phonon coupling and superconductivity", "method": {"name": "Harmonic phonons and their coupling to the electrons by linear response in PBEsol, with spin–orbit coupling, and then the isotropic Eliashberg equations, with an assumed μ* of 0.13, the conventional value (arXiv:cond-mat/9604124), which we take at the phonons' root mean square energy", "program": "dft", "known_error": "In our tests on 11 heavy superconductors it gave 0.4 to 3.4 times the measured transition temperatures, and typically 0.8 times."}, "notes": ["The mesh of phonons stands for a supercell 12 Å wide. The electrons' smearing of 0.4 eV, with which the phonons were calculated, can hide a weak charge-density wave. For the sums over the Fermi surface, the phonons and their coupling were interpolated onto a much denser mesh.", "Our own script gets the gap at 0 K, which is Δ and not 2Δ, from the isotropic transition by Mitrović's fit, the coherence length from that gap, and the penetration depth from λ and the plasma energy, as means over directions for a crystal without defects.", "It's in PBEsol since we don't run r²SCAN's linear response with spin–orbit coupling."], "caution": "Some of these results are doubtful; see the notes after them.", "structure": {"cell": {"a": 6.098, "b": 8.631, "c": 3.06}, "sites": [["Hf", "2a", 0, 0, 0], ["Ti", "2b", 0.5, 0, 0], ["Ti", "4f", 0.25, 0.25, 0.5], ["N", "4h", 0.2571, 0, 0.5], ["N", "4i", 0, 0.2537, 0]], "relaxed_in": "r²SCAN", "starting_structure": "a calculated one from the Alexandria database"}, "values": {"electron_phonon_coupling_lambda": 0.7, "lambda_by_the_element_that_moves": {"Hf": 0.1, "Ti": 0.41, "N": 0.19}, "three_lowest_branches_share_of_lambda_percent": 16, "most_strongly_coupled_share_of_the_zone_that_gives_half_of_lambda_percent": 43, "superconducting_temperature_K": 9.1, "superconducting_temperature_at_other_mu_star_K": {"0.10": 12, "0.16": 6.5}, "superconducting_temperature_anisotropic_K": 9.5, "superconducting_temperature_by_mcmillans_formula_K": 10, "superconducting_temperature_by_allen_and_dynes_formula_K": 10, "superconducting_gap_meV": 1.4, "gap_spread_percent": 41, "london_penetration_depth_nm": 36, "coherence_length_nm": 60, "sommerfeld_coefficient_with_phonon_enhancement_mJ_per_K2_per_mol_of_formula_units": 13, "states_of_both_spins_at_fermi_level_per_eV_per_atom": 0.4, "plasma_energy_eV": 7.1, "root_mean_square_fermi_speed_1e6_m_per_s": 0.69, "coupling_weighted_logarithmic_mean_phonon_energy_meV": 32, "coupling_weighted_root_mean_square_phonon_energy_meV": 40, "lambda_times_mean_square_phonon_energy_meV2": 1200, "phonon_energy_below_which_half_of_lambda_lies_meV": 29, "highest_phonon_energy_meV": 78}, "ground_state": {"method": "r²SCAN", "program": "dft", "energy_above_hull_meV_per_atom": 31, "magnetic_order": "none"}, "notes_on_the_results": {"notes": ["The values aren't for the structure given, but for the one to which it relaxes again in PBEsol without spin–orbit coupling, where its volume is 1.9% smaller.", "The anisotropic transition temperature is from equations that let the gap vary over the Fermi surface, and follow the density of states away from the Fermi level. At a quarter of that temperature, the middle 90% of the states at the Fermi level have gaps of 1.12 to 1.71 meV, a spread of 41% of their mean.", "With an eighth of the points on the mesh for the Fermi surface, λ comes out within 1%, and the transition within 0.1 K. The full mesh's density of states is within 3% of the converged one. The phonons' own mesh wasn't refined."]}, "run_times": {"this_property": ["PBEsol single point, 2 runs (8 atoms): 3 s (120 k-points) and 7 s (1,024 k-points) on 4 vCPUs.", "PBEsol relaxation (8 atoms, 432 k-points, 6 steps): 19 s on 4 vCPUs (Intel Xeon Platinum 8488C).", "PBEsol+SOC DFPT electron–phonon coupling with its ground state, Boltzmann resistivity and Eliashberg equations (8 atoms, 432 k-points, 16-point q-mesh, 5,488-point fine k- and q-mesh): 91 min on 60 vCPUs (Intel Xeon).", "Together these used 91 vCPU-hours."]}}